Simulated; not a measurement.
{"defect": "interstitial O", "place": "8.1 Å from the electrode's outer plane at interface 1, in the monoclinic HfO₂", "stack": "monoclinic HfO₂(010) between TiN(001) electrodes with 7.5 more O per nm²", "series": ["Interstitial O, in a stack of monoclinic HfO₂(010) between TiN(001) electrodes with 7.5 more O per nm², by its depth"], "model": "The clean cell has 304 atoms and an area of 107 Å², with sides of 10.6 and 10.7 Å. It repeats the electrode and the oxide with no vacuum, so it's a shorted capacitor with two interfaces, whose outer planes of metal are 21.9 Å apart. The electrode is 5 atomic planes of rock-salt TiN(001). It's strained by +2.5% and −3.0% in the plane, to fit the oxide, which has r²SCAN's lattice. The oxide has 8 O atoms beyond its formula for each interface. From interface 1 to 2, its planes of 8 cations have 16, 16, 16, 16, 16, 16, 16 and 16 O atoms before, between and after them. The learned potential PET-MAD annealed its faces from 2200 K, with springs that kept the electrode whole and the layers from mixing. r²SCAN took the lowest of 3 such stacks, tried 14 local disturbances on it (none of the last round lowered it by over 0.06 eV), and relaxed its atoms and period. It is one model, and a real interface has many structures.", "method": "Plane-wave PAW DFT, with waves that fade out about a cutoff of 510 eV and end at 561, a shifted 2×2×1 k-mesh and 0.2 eV of Gaussian smearing, extrapolated to none. The meta-GGA r²SCAN and the screened hybrid HSE06 each relaxed all the atoms, and the meta-GGA LAK is a single point on r²SCAN's structures. Each functional's last run had a search for lower electronic states, and a free spin unless a note says otherwise. A hybrid gives the oxide the widest gap of these, and is the least suited to the metal. The learned potential PET-MAD relaxed 29 starts at this site. r²SCAN relaxed 3 of the resulting forms, and then the lowest with its ions moved as for a higher and a lower charge. HSE06 began from r²SCAN's lowest, from any near rival of another charge, and with those moves if a level lay near the Fermi level. Before r²SCAN's lowest form was chosen, another learned potential relaxed 64 distortions of the best so far, and r²SCAN relaxed 2 of the new forms that it gave. The lattice is the clean stack's. Every formation energy includes r²SCAN's step to a 4×4×1 mesh, which is +0.07 eV. The oxide's band edges are its bulk's in the same functional, lined up by the potential at its inner atoms. The cell is neutral, so any charge on the defect comes from the electrodes, whose Fermi level sets it. Every value is for this cell's 9.4 × 10¹³ defects per cm², with no correction to a lone defect. Inside the oxide that density favours smaller charges, lowers a positive defect's levels and raises a negative one's. No value has vibrations or temperature.", "known_errors": "Against 10 measured barriers for electrons, in stacks with stoichiometric interfaces, HSE06 was 1.34 eV off on average (42% of their size), mostly too low. That failed our check, as it did no better between like cases than predicting no change. Against 8 measured barriers for electrons, in stacks with oxidised interfaces, HSE06 was 0.80 eV off on average (25% of their size), mostly too low. That failed our check, as it did no better between like cases than predicting no change. A defect's shift of the barrier had the measured sign in 9 of 9 cases in HSE06, as a median over sites, though 7 of those medians were under 0.1 eV. No formation energy or size of a shift was checked. Where this model's barriers differ from a real gate's, a defect inside the oxide can take another charge there, and its energy differs by about its charge times that. In r²SCAN, doubling the cell's area (at one k-point) lowered the formation energies of charged defects inside the oxide by 0.07 to 0.21 eV in HfO₂ (four cases, averaging 3.5% of their mean size) and by 0.4 to 0.5 eV in SiO₂ (three, 23%). It moved two in amorphous Al₂O₃ by −0.1 and +0.7 eV, the second of which had rebuilt the small cell's glass, and two at an interface by up to 0.06 eV. A harder search, from other random starts, agreed within 0.02 eV in 22 of 23 sampled cases, and lowered one O vacancy in a glass by 1.4 eV (23%). Both used only PET-MAD. Further starts from another learned potential lowered 5 of 50 cases by over 0.1 eV, by a median of 0.4 eV (19%) and up to 4.8, and the method says whether this case had those. No search annealed, so a lower form can still be missed, above all in a glass.", "notes": ["By a continuum model that is good to about a factor of two, with a charge of −2 its periodic copies raise the formation energy by roughly 0.3 eV, against a lone defect's between the same electrodes.", "In HSE06 the spins of far atoms differ from the clean stack's, which adds noise to that energy.", "Only places within 3 to 4 Å of one void were tried."], "conventions": "A formation energy exchanges atoms with O₂ molecules. Edges and peaks count from the Fermi level, and the near atoms' places from the defect, with z rising through the oxide from interface 1 to 2. The barrier runs from the Fermi level to the oxide's conduction edge, and HSE06's is for its own relaxed stack. The bands' shift fades towards a far electrode because the two are shorted. A peak is one in the density of Kohn–Sham states on the oxide's atoms near the defect, between −5 and +2.8 eV, and isn't a charge transition level. An orbital of both spins that lay wholly on those atoms would count as two states. The defect's charge state counts from the clean site, and is inferred from the count of electrons, the spin and the electrode's gain of Bader electrons, where those agree. Other charge states are given if they were found within 0.7 eV in r²SCAN, or 0.35 in HSE06. The electrode's gain is a tenth to four fifths of the charge, since the oxide's polarisation offsets part of it, and its outer layer can take part.", "formation_energy_eV": {"HSE06": -0.06, "LAK": -0.14, "r²SCAN": -0.14}, "inferred_charge_state": {"HSE06": "−2", "LAK": "−2", "r²SCAN": "−2"}, "electron_barrier_of_the_clean_interface_eV": {"HSE06": 2.16, "LAK": 2.04, "r²SCAN": 1.93}, "agreement_of_the_functionals": {"formation_energy": "the same sign in all, with a spread of 0.08 eV"}, "relaxed_structure": {"HSE06": {"bonds_angstrom": {"O305": {"Hf181": 2.05, "Hf157": 2.13, "Hf178": 2.27}}, "new_bonds_between_host_atoms_angstrom": {"Hf154–O173": 2.32}, "largest_move_of_a_host_atom_angstrom": {"within 5 Å": 0.94, "beyond": 0.18}, "near_atoms_angstrom": {"O305": [0.0, 0.0, 0.0], "Hf181": [-0.97, 1.76, 0.37], "Hf157": [-0.28, -0.59, -2.02], "Hf178": [2.18, -0.64, 0.04], "O161": [1.62, 0.25, -1.7], "O173": [-1.82, 0.66, -1.37], "O197": [-0.29, 1.12, 2.22], "O190": [1.13, -1.67, 1.6], "O172": [0.95, -2.19, -1.04], "O193": [-1.55, -1.63, 1.65], "O167": [-1.7, -2.07, -1.01], "O186": [2.41, 1.03, 1.19], "Hf183": [-0.29, -2.96, 0.48], "Hf177": [-2.94, -0.76, 0.01], "O169": [0.22, 2.87, -1.03], "O185": [-2.75, 0.93, 1.12], "Hf205": [-0.23, -0.73, 3.07]}}, "r²SCAN": {"bonds_angstrom": {"O305": {"Hf181": 2.05, "Hf157": 2.12, "Hf178": 2.29}}, "new_bonds_between_host_atoms_angstrom": {"Hf154–O173": 2.3}, "largest_move_of_a_host_atom_angstrom": {"within 5 Å": 0.95, "beyond": 0.2}}}, "other_minima_without_the_electronic_search": {"r²SCAN": [{"eV_higher": 0.1, "bonded_to": "four Hf"}, {"eV_higher": 2.0, "bonded_to": "three Hf and one O"}]}, "electrons": {"HSE06": {"oxide_edges_nearest_the_defect_in_the_clean_stack_eV": {"valence": -3.52, "conduction": 2.16}, "those_edges_as_the_layer_of_defects_shifts_them_eV": {"valence": -2.93, "conduction": 2.75}, "peaks_that_it_adds_in_that_gap": [{"eV": -2.54, "state": "filled", "states_on_the_near_atoms": 1.7, "mostly_on": ["O305", "O161"]}], "bader_electrons_gained_by_the_electrode": -0.75, "bader_charges": {"O305": -1.34, "Hf181": 2.76, "Hf157": 2.75, "Hf178": 2.77}, "their_changes_from_the_clean_stack": {"Hf181": -0.01, "Hf157": -0.01, "Hf178": 0.0}, "spin_on_the_near_atoms_muB": 0.0, "shift_of_the_oxide's_bands_eV_by_distance_from_that_interface": {"4 Å": 0.4, "8 Å": 0.58, "12 Å": 0.49, "15 Å": 0.32, "18 Å": 0.18}}, "LAK": {"oxide_edges_nearest_the_defect_in_the_clean_stack_eV": {"valence": -2.76, "conduction": 2.04}, "those_edges_as_the_layer_of_defects_shifts_them_eV": {"valence": -2.2, "conduction": 2.6}, "peaks_that_it_adds_in_that_gap": [{"eV": -1.89, "state": "filled", "states_on_the_near_atoms": 2.6, "mostly_on": ["O305", "O161", "O173"]}], "bader_electrons_gained_by_the_electrode": -0.69, "bader_charges": {"O305": -1.34, "Hf181": 2.76, "Hf157": 2.76, "Hf178": 2.78}, "their_changes_from_the_clean_stack": {"Hf181": -0.02, "Hf157": -0.01, "Hf178": 0.0}, "spin_on_the_near_atoms_muB": 0.0, "shift_of_the_oxide's_bands_eV_by_distance_from_that_interface": {"4 Å": 0.39, "8 Å": 0.55, "12 Å": 0.47, "15 Å": 0.32, "18 Å": 0.18}}, "r²SCAN": {"oxide_edges_nearest_the_defect_in_the_clean_stack_eV": {"valence": -2.65, "conduction": 1.93}, "those_edges_as_the_layer_of_defects_shifts_them_eV": {"valence": -2.11, "conduction": 2.47}, "peaks_that_it_adds_in_that_gap": [{"eV": -1.79, "state": "filled", "states_on_the_near_atoms": 2.4, "mostly_on": ["O305", "O161", "O173"]}], "bader_electrons_gained_by_the_electrode": -0.67, "bader_charges": {"O305": -1.31, "Hf181": 2.71, "Hf157": 2.71, "Hf178": 2.73}, "their_changes_from_the_clean_stack": {"Hf181": -0.02, "Hf157": -0.01, "Hf178": 0.0}, "spin_on_the_near_atoms_muB": 0.0, "shift_of_the_oxide's_bands_eV_by_distance_from_that_interface": {"4 Å": 0.38, "8 Å": 0.54, "12 Å": 0.46, "15 Å": 0.31, "18 Å": 0.18}}}, "run_times": ["search of the defect's forms with the learned potential PET-MAD (305 atoms): 465 s on 16 vCPUs (AMD EPYC).", "relaxation with r²SCAN (304 atoms): 142 s on 16 vCPUs (AMD EPYC).", "single point with r²SCAN, 4 runs (304 to 305 atoms): 328 to 1,920 s each on 32 vCPUs (AMD EPYC, Intel Xeon).", "relaxation with r²SCAN, 7 runs (305 atoms): 455 to 1,834 s each on 32 vCPUs (AMD EPYC, AMD EPYC 9755).", "relaxations with a learned potential, and not DFT (305 atoms): 15 s on one shared H100.", "single point with HSE06, 2 runs (304 atoms): 528 to 545 s each on one H200.", "relaxation with HSE06 (304 atoms): 57 s on one H200.", "relaxation with HSE06 (305 atoms): 911 s on one H100.", "single point with HSE06 (305 atoms): 347 s on one H100.", "single point with LAK, 2 runs (304 to 305 atoms): 719 to 4,213 s each on 32 vCPUs (AMD EPYC, Intel Xeon)."]}